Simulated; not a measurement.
{"formula": "Ge", "space_group": "Fd-3m", "property": "point defect", "of": {"defect": "C on Ge's site", "site": ["Ge", "8a", 0.125, 0.125, 0.125]}, "method": {"name": "r²SCAN supercell at one k-point, searched from several starting structures in PBEsol, corrected for its size, and set against HSE06's band edges", "program": "VASP 6.6.1, with our DFT code for the band edges and the permittivity, and pydefect 0.10.1 for the correction", "known_error": "This sort of defect wasn't checked systematically, but donors' levels deeper than 0.1 eV were 0.4 eV from measured ones on average, and anion vacancies' 0.6 eV; formation energies were 0.5 eV off for Schottky and Frenkel pairs, nearly all in halides, and a like calculation of neutral oxygen vacancies was 0.8 eV off."}, "notes": ["Charges from +2 to −2 were calculated, in a supercell of 68 atoms whose images lie 10.8 Å apart. There, at one mean-value k-point, away from Γ, VASP relaxed 14 defect structures with PBEsol, and then, with r²SCAN, the best at each charge that the defect held. A relaxation stops, often at its first step in the second functional, once it is predicted to gain under 4 meV more in the first or 8 meV in the second, and that gain is counted. One that runs out of steps may have up to 50 meV left. The size correction (after Kumagai and Oba) uses a static permittivity of 11.6. Of three sites it is on the one that is lowest at a charge of 0, by 0.24 and 0.60 eV in PBEsol. Its other charges were started only there, and on another site its levels may differ.", "Only the nearest neighbours are listed, so longer bonds may be left out."], "caution": "Some of these results are doubtful; see the notes after them.", "structure": {"origin_choice": 2, "cell": {"a": 15.249}, "sites": [["Ge", "8a", 0.125, 0.125, 0.125], ["Ge", "32e", 0.2169, 0.2169, 0.2169], ["Ge", "96g", 0.0674, 0.0674, 0.3704]], "relaxed_in": "r²SCAN", "starting_structure": "a calculated one from the Materials Project"}, "values": {"host_band_gap_eV": 1.42, "stable_charges": [0], "transition_levels": [], "formation_energy_with_fermi_level_at_valence_band_top_eV": {"0": 2.04}, "formation_energy_with_fermi_level_in_mid_gap_eV": 2.04, "growth_for_these_energies": {"favours_the_defect": "most", "chemical_potentials_from_elements_at_0_K_eV": {"C": 0.0, "Ge": 0.0}, "in_equilibrium_with": ["the phases into which the crystal would decompose, in its place", "elemental C"]}}, "ground_state": {"method": "r²SCAN", "program": "our DFT code", "energy_above_hull_meV_per_atom": 45, "magnetic_order": "none"}, "notes_on_the_results": {"notes": ["Aligned by the mean electrostatic potential, HSE06's valence-band top lies 0.13 eV below r²SCAN's, and its conduction-band bottom 0.21 eV above r²SCAN's, whose gap is 1.07 eV with the supercell's settings. Unless it is said below, a deep level stays put while those edges move, so its depth changes by that edge's shift.", "The defect is neutral at every Fermi level, with no level in the gap.", "At a charge of 0, it has 4 Ge at 2.08 Å, where Ge had 4 Ge at 2.43 Å.", "These energies put the crystal 45 meV per atom above its competing phases of other formulas, so it is taken as level with them, which narrows the chemical potentials' range or fixes them.", "The remaining notes are on the crystal's structure and ground state.", "Another structure of this formula, a measured one (COD 9011999) in space group Fd-3m too but with its atoms arranged differently, lies 44 meV per atom below the crystal.", "At its size, the gap in r²SCAN is typically 20 to 40% too narrow, by our tests, and can be under half the real one."]}, "run_times": {"this_property": ["Our DFT code, r²SCAN single point (34 atoms, 16 k-points): 17 s on 4 vCPUs (AMD EPYC).", "Our DFT code, HSE06 single point with band energies (34 atoms, 16 k-points, bands at 1 k-point): 1.9 min on 32 vCPUs (AMD EPYC).", "Our DFT code, r²SCAN single point with band energies (34 atoms, 3×3×3 k-mesh, bands at 4 k-points): 10 s on 16 vCPUs (AMD EPYC).", "Our DFT code, r²SCAN DFPT Γ-point phonons, permittivity and Born charges with their ground state (34 atoms, 3×3×3 k-mesh, 4×4×4 k-mesh for the density and further k-points of its own for the field's response): 4.8 min on 16 vCPUs (AMD EPYC).", "pydefect, finite-size charge corrections, 11 runs: 2 to 3 s each on 4 vCPUs (AMD EPYC), summing to 28 s.", "Its runs, timed or not, include those on the perfect crystal, and any on an element, but not those behind its hull of competing phases."]}}